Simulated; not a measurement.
{"formula": "SrGe2", "space_group": "P-3m1", "property": "relaxed structure and ground state", "method": {"name": "PBE0", "program": "dft", "in_general": "The crystal is relaxed with density functional theory in a plane-wave PAW code, using PBE0, a hybrid functional with a quarter of exact exchange, with spin. DFT starts from a learned potential's guess (PET-MAD or PET-OMat) where that lies near the starting structure, and from the starting structure too where the guess goes far. A few collinear magnetic orders are tried wherever a moment survives, and the relaxation keeps the starting symmetry unless such an order lowers it. All this is at 0 K, for perfectly ordered crystals, without zero-point energy, spin–orbit coupling, a Hubbard U or long-range dispersion forces. Here r²SCAN relaxes each crystal first and searches its magnetic orders. PBE0 then relaxes it again on a coarser k-mesh, and its energy is corrected to the usual mesh by the change that r²SCAN shows between the two. In HSE06, where we tested it, that leaves an error of about 2 meV per atom in an insulator, and up to 20 in a metal. Where both functionals give a crystal no moments and a gap of over 0.15 eV, and r²SCAN shows that the coarser mesh displaces its structure, that is corrected in the same way."}, "caution": "Some of these results are doubtful; see the notes after them.", "structure": {"cell": {"a": 4.108, "c": 5.203}, "sites": [["Sr", "1a", 0, 0, 0], ["Ge", "2d", "1/3", "2/3", 0.4046]], "relaxed_in": "PBE0", "starting_structure": "a measured one from the Crystallography Open Database", "before_relaxation": {"space_group": "P-3m1", "cell": {"a": 4.104, "c": 5.165}, "sites": [["Sr", "1a", 0, 0, 0], ["Ge", "2d", "1/3", "2/3", 0.406]]}}, "values": {"volume_Å3_per_atom": 25.34, "density_g_per_cm3": 5.09, "formation_energy_eV_per_atom": -0.517, "magnetic_order": "none"}, "measured": ["Measured at an unlisted temperature: a = 4.104 Å and c = 5.165 Å (Zeitschrift für Naturforschung B 34, 524, 1979; COD 7221212). That crystal was made under high pressure. The relaxed volume is 0.9% larger. In the measured cell, the relaxed fractional coordinates put every atom within 0.01 Å of its measured place."], "notes_on_the_results": {"notes": ["Relaxed SrGe₂: space group P-3m1, 3 atoms in the primitive cell, 25.34 Å³ per atom, 5.09 g/cm³", "Neighbours: Sr has 6 Ge at 3.17 Å [octahedron, angles 81 to 99°]. Ge has 3 Ge at 2.57 Å and 3 Sr at 3.17 Å.", "Formation energy: −0.517 eV per atom, from fcc Sr (space group Fm-3m) and Ge (space group Fd-3m).", "Magnetism: no moments.", "r²SCAN had relaxed the crystal to 25.37 Å³ per atom.", "Band gap (PBE0): not settled. The run ends with no gap, but an unscreened hybrid keeps a slight overlap of bands that its start had, so a gap of a few tenths of an eV isn't ruled out."]}, "run_times": {"this_calculation": ["r²SCAN single point, 5 runs (3 atoms): from 3 s (144 k-points, spin-polarised) to 9 s (3,328 k-points) on 4 vCPUs, summing to 24 s.", "r²SCAN relaxation, 2 runs (3 atoms): 4 s (288 k-points, 6 steps) and 5 s (486 k-points, 5 steps) on 4 vCPUs (AMD EPYC).", "r²SCAN relaxation (3 atoms, 3,328 k-points, 6 steps): 14 s on 16 vCPUs (AMD EPYC).", "PBE0 relaxation (3 atoms, 288 k-points, 4 steps): 22 s on 16 vCPUs (AMD EPYC).", "r²SCAN single point with band energies, 3 runs (3 atoms, 800 k-points): from 7 s (bands at 21 k-points) to 11 s (bands at 330 k-points) on 4 vCPUs, summing to 26 s.", "r²SCAN single point with band energies (3 atoms, 800 k-points, bands at 1,211 k-points): 5 s on 16 vCPUs (AMD EPYC).", "PBE0 single point (3 atoms, 240 k-points): 6 s on 16 vCPUs (AMD EPYC).", "PBE0 single point with band energies (3 atoms, 240 k-points, bands at 4 k-points): 9 s on 16 vCPUs (AMD EPYC).", "Together these used 19 vCPU-minutes."]}}